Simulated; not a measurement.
{"step": "HBr* → Br* + H*", "covered_by": "N*, 9 in the cell, or 8.0 a nm²", "face": "Mo(110)", "about": "Part of a network of reactions for the thermal atomic layer deposition of Mo on itself. The slab was cut from the crystal at rev-vdW-DF2's lattice (a = 3.149 Å), and is 6.7 Å thick, with its lowest 50% of atoms held. In rev-vdW-DF2's tests of this slab with Cl, CO and an adatom, a finer k-mesh than the energies' moved an energy of adsorption by up to 0.03 eV (1.5%), a wider cell (where the site was the same) by 0.02 eV (0.8%), and more held layers by 0.02 eV (0.9%), where the percentages are of those energies' mean size. ", "method": "Plane-wave PAW DFT in our DFT code. rev-vdW-DF2 made the structures and vibrations, from starts that learned potentials proposed, and r²SCAN+rVV10, optB88-vdW and RPBE are single points on those structures. optB88-vdW is close kin to rev-vdW-DF2, so their agreement shows little. RPBE has no dispersion, so it binds large fragments too weakly, to the slab and to each other. A star marks what is adsorbed. Energies are electronic, with no zero-point energy unless they say so. PET-MAD ran with D3 dispersion. The slab is Mo64, with its lowest 32 atoms held, in a cell of 1.12 nm² by 22.5 Å, with a dipole correction. Its k-mesh is 2×2 shifted for structures and 3×3 for energies, which are extrapolated from a Gaussian smearing of 0.2 eV. Each energy had a search for lower electronic states. rev-vdW-DF2's also tested for a magnet, and the other methods have spin only where it found one. In a bond or a structure the slab's atoms are marked (s) and the layer's (l), and z is from the slab's highest atom under the layer alone. Atoms count as bonded within 1.22 times the sum of their covalent radii plus 0.1 Å, and hollows of different stacking aren't told apart. Wavenumbers are with the slab held still, so by the reduced mass the stretch of a bond to one of its atoms is too low, by up to about half where that atom is much the lighter. The layer is held still too, so the stretch of a heavy atom's bond to one of its light atoms can be several times too low. The layer's copies are spectators, and whatever the equation names is added to them. Every structure has that same count, which stay whole on the slab but are arranged anew, and its energy is taken against the layer alone, as its own search arranged it, which needn't be the lowest way. What is added can squeeze the spectators into the rest of a small cell, which can cost more than on a wide face at this coverage. Only a metal atom that is added, bare or in a complex, may bond to spectators, and not if one of its ligands is their like. Any other bond to one counts as another species, and so as another step. Whether such a layer would form, or last at a process's temperature, isn't tested here. Each reactant and product is at its lowest found, in a cell of its own with the whole layer.", "the_layer_alone_in_rev-vdW-DF2": {"copies_by_their_bonds": {"N to 3 Mo": 6, "N to 4 Mo": 3}}, "search": "The learned potential PET-MAD began 36 scans and 80 guesses with the bonds half made, tried tops in 64 further arrangements of the spectators, and refined the lowest. DFT tried 4 of its lowest paths, and a lower one may exist. Moves between sites, of the spectators too, are taken to be faster than the step.", "known_errors": ["Against 15 barriers of small molecules on Ru, Rh, Ir and NiAl, derived from measurements (three are those of functionals that match molecular beams, one of them RPBE), the mean absolute error was 0.41 eV (46% of the mean size) in rev-vdW-DF2, 0.50 (55%) in r²SCAN+rVV10, 0.35 (39%) in optB88-vdW and 0.16 (18%) in RPBE. On average rev-vdW-DF2 put the 7 from the gas 0.56 eV (77%) too low, the 5 splittings on the surface 0.29 eV (31%) too low and the 3 recombinations 0.28 eV (22%) too high. In rev-vdW-DF2, 29 differences between them of over 0.2 eV (0.87 on average) were 58% off, and 86% had the right sign. So rev-vdW-DF2 missed our pass mark (0.2 eV and 25%, with differences under 50% off and 85% right in sign). RPBE met it. Trends between faces are barely tested. No measured case had a halogen, a precursor or a large ligand, or was on Mo or a silicide.", "That check is of clean faces. Among spectators only two values were checked, water's binding among O on Ru and CO's barrier to burning among O on Rh (with 0.44 of a layer, against the measured 0.5), and the mean absolute error was 0.18 eV (20% of the mean size) in rev-vdW-DF2, 0.33 (37%) in r²SCAN+rVV10, 0.18 (21%) in optB88-vdW and 0.27 (30%) in RPBE. These are too few for a pass.", "A lower arrangement may exist. A fragment that is no step's reactant has seldom had such a start.", "Of 161 random states and tops on covered faces, a search twice as long from another seed found one lower by over 0.1 eV for 29 (18%), by 1.12 eV at most, and only a higher one for 25. It found one for 1 of the 2 that had none.", "In 14 random cases with no spin in the narrower cells, VASP's r²SCAN+rVV10 gave the saddles' heights over their two ends within 0.008 eV of this program's on average (1.0% of their mean size), and 0.04 eV at worst."], "outcome": "On the lowest proposed path DFT found no saddle, and its start relaxed straight to the products. The top is no stationary point: DFT relaxed it with its reacting coordinates held where PET-MAD's path was highest, and with springs on any other bond within the adsorbate that was about to part.", "top_above_the_reactants_eV": {"covered": {"rev-vdW-DF2": 0.52, "r²SCAN+rVV10": 0.47, "optB88-vdW": 0.56, "RPBE": 0.66, "range": "0.19 eV, 34% of their mean size (0.09 eV without RPBE)"}, "clean": {"rev-vdW-DF2": 0.08, "r²SCAN+rVV10": 0.08, "optB88-vdW": 0.06, "RPBE": -0.02}}, "top_above_the_free_molecule_eV": {"covered": {"rev-vdW-DF2": 0.23, "r²SCAN+rVV10": 0.11, "optB88-vdW": 0.22, "RPBE": 0.8, "range": "0.69 eV, 203% of their mean size (0.12 eV without RPBE)", "signs": "agree"}, "clean": {"rev-vdW-DF2": -0.44, "r²SCAN+rVV10": -0.5, "optB88-vdW": -0.45, "RPBE": 0.03}}, "top_above_the_products_eV": {"covered": {"rev-vdW-DF2": 1.81, "r²SCAN+rVV10": 1.92, "optB88-vdW": 1.71, "RPBE": 1.47, "range": "0.45 eV, 26% of their mean size (0.21 eV without RPBE)"}, "clean": {"rev-vdW-DF2": 2.64, "r²SCAN+rVV10": 2.86, "optB88-vdW": 2.62, "RPBE": 2.46}}, "reaction_energy_eV": {"covered": {"rev-vdW-DF2": -1.29, "r²SCAN+rVV10": -1.45, "optB88-vdW": -1.15, "RPBE": -0.82, "range": "0.63 eV, 54% of their mean size (0.30 eV without RPBE)", "signs": "agree"}, "clean": {"rev-vdW-DF2": -2.56, "r²SCAN+rVV10": -2.78, "optB88-vdW": -2.56, "RPBE": -2.48}}, "rates": {"about": "By transition-state theory, at kT/h over the highest in free energy of the top and the two sides, with no tunnelling, diffusion or count of equivalent paths. Where two fragments meet, a constant is per site, and is to be multiplied by both coverages. The adsorbate's atoms vibrate harmonically on a rigid slab, with imaginary modes and those under 50 cm⁻¹ raised to that, which understates the entropy of what is loosely bound. They leave out the layer's own vibrations and the entropy of its arrangements.", "forward": {"rev-vdW-DF2_zero_point_change_to_the_top_eV": -0.04, "rev-vdW-DF2_prefactor_over_the_top_at_300_°C_per_s": "1.6e+13", "log10_rate_constant_per_s": {"r²SCAN+rVV10": [8.6, 9.5, 10.1], "optB88-vdW": [7.7, 8.7, 9.4], "RPBE": [6.6, 7.8, 8.7], "range_without_RPBE": [0.9, 0.8, 0.7]}}, "backward": {"rev-vdW-DF2_zero_point_change_to_the_top_eV": -0.06, "rev-vdW-DF2_prefactor_over_the_top_at_300_°C_per_s": "3.8e+14", "log10_rate_constant_per_s": {"rev-vdW-DF2": [-4.2, -0.8, 1.6], "r²SCAN+rVV10": [-5.4, -1.8, 0.7], "optB88-vdW": [-3.1, 0.1, 2.3], "RPBE": [-0.6, 2.1, 4.1], "range": [4.8, 3.9, 3.4], "range_without_RPBE": [2.3, 1.9, 1.6]}}, "from_the_gas": {"about": "Of an ideal gas that is trapped at every collision, and then either leaves or takes this step, on 15 sites a nm². It assumes a free way to where the path begins, which may be a ready hole in the layer, so the real chance may be orders of magnitude lower.", "collisions_per_site_and_s_at_10_Pa": [9000.0, 8200.0, 7500.0], "log10_chance_per_collision_if_the_way_in_is_free": {"rev-vdW-DF2": [-3.7, -3.1, -2.7], "r²SCAN+rVV10": [-2.4, -2.1, -1.8], "optB88-vdW": [-3.6, -3.1, -2.7], "RPBE": [-9.8, -8.2, -7.0], "range": [7.4, 6.1, 5.2], "range_without_RPBE": [1.3, 1.0, 0.9]}}}, "in_rev-vdW-DF2": {"apart": {"HBr*": "no bond to the slab", "Br*": "Br to 3 Mo", "H*": "H to 3 Mo"}, "along_the_path": {"top": {"eV_against_the_top_on_the_structures_mesh": 0.0, "parting_Br1–H2_Å": 1.45, "bonded": "Br to 1 Mo"}, "after": {"eV_against_the_top_on_the_structures_mesh": -1.39, "parting_Br1–H2_Å": 2.81, "bonded": "Br to 3 Mo; H to 3 Mo"}}, "at_the_top": {"bonds_to_the_slab_Å": {"Br1–Mo(s)": [2.88]}, "own_bonds_Å": {"Br1–H2": 1.45}, "bader_charge_e": -0.03, "bader_charges_e": {"Br1": -0.12, "H2": 0.09}, "work_function_eV": {"the_layer_alone": 5.47, "with_it": 5.26}, "wavenumbers_cm-1": "489i 373i 45 55 80 2154", "to_the_nearest_spectators_Å": ["H2–N(l) 3.41", "Br1–N(l) 3.44", "Br1–N(l) 3.73"], "structure_Å": "Br1 0.00 0.00 2.63; H2 1.07 -0.66 1.91; Mo(s) 0.11 -0.05 -0.25; N(l) 2.44 -3.62 0.93; N(l) -2.48 1.69 0.94; N(l) 2.92 1.59 0.93"}}, "notes": ["HBr* is bound differently on the clean face (Br to 2 Mo), so the two faces' values are of unlike states.", "On the clean face, the saddle's mode hardly changes the reacting Br–H distance, so it's mainly another motion, such as a turn, a slide or an approach to the slab.", "In RPBE the reactant lies above the free molecule at this structure, so barriers and rates from that state mean little there."], "doubts": ["The barrier to getting through the layer from the gas has no estimate here, and may be what limits this step."], "run_times": ["a search for a fragment's layers with the learned potential PET-MAD (86 atoms): 2,232 s on 16 vCPUs (AMD EPYC).", "anneals by molecular dynamics, and relaxations with a learned potential, and not DFT (73 atoms): 90 s on one shared H100.", "relaxations with a learned potential, and not DFT (73 atoms): 1 s on one shared H100.", "rev-vdW-DF2 relaxation of a slab in our DFT code, 5 runs (73 atoms): 52 to 76 s each on 16 vCPUs (AMD EPYC).", "rev-vdW-DF2 single point on a slab in our DFT code, with a search for lower electronic states, 3 runs (73 to 75 atoms): 69 to 291 s each on 16 vCPUs (AMD EPYC, Intel Xeon).", "a search for a fragment's poses with the learned potential PET-MAD (66 atoms): 82 s on 16 vCPUs (AMD EPYC).", "a search for a step's saddles with the learned potential PET-MAD, 2 runs (66 to 75 atoms): 955 to 1,390 s each on 16 vCPUs (AMD EPYC).", "a search for a fragment's poses among spectators with the learned potential PET-MAD (75 atoms): 237 s on 16 vCPUs (AMD EPYC).", "rev-vdW-DF2 search for a saddle and its ends in our DFT code, with the learned potential PET-MAD choosing the steps (75 atoms): 279 s on 16 vCPUs (AMD EPYC).", "r²SCAN+rVV10 single point on a slab in our DFT code, with a search for lower electronic states, 2 runs (73 to 75 atoms): 105 to 172 s each on 16 vCPUs (AMD EPYC, Intel Xeon).", "optB88-vdW single point on a slab in our DFT code, with a search for lower electronic states, 2 runs (73 to 75 atoms): 43 to 102 s each on 16 vCPUs (AMD EPYC, Intel Xeon).", "RPBE single point on a slab in our DFT code, with a search for lower electronic states, 2 runs (73 to 75 atoms): 35 to 137 s each on 16 vCPUs (AMD EPYC, Intel Xeon).", "rev-vdW-DF2 force constants of an adsorbate by finite differences in our DFT code (75 atoms): 137 s on 16 vCPUs (AMD EPYC)."]}